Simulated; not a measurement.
{"formula": "Ca2Rh4GaGe3", "space_group": "P-4m2", "property": "Bader charges", "method": {"name": "r²SCAN, with Bader's analysis of the density", "program": "our DFT code", "known_error": "In our tests on over 100 crystals, our DFT code's and VASP's mean charges of an element differed by 0.01 e in the median, and by about 0.3 e at most, in perchlorates, where our DFT code's match a calculation with all the electrons."}, "notes": ["Sites are numbered by element in the order of the structure's list, and are given only where an element's atoms differ by 0.05 e or more.", "A Bader charge is not an oxidation state: in a salt it's usually smaller, and in an alloy it also counts how the atoms share the space.", "Our own script averages the atoms' charges, and gives any maximum of the density on a bond between two like atoms of a non-metal or metalloid to those atoms.", "Electrons between the atoms, as in an electride, count as an atom's unless the density has a maximum there."], "values": {"mean_charges_e": {"Ca": 1.44, "Rh": -0.85, "Ga": 0.37, "Ge": 0.05}, "charges_of_unlike_sites_e": {"Rh1": -0.65, "Rh2": -0.64, "Rh3": -1.06}, "mean_basin_volumes_Å3": {"Ca": 13.3, "Rh": 21.2, "Ga": 14.9, "Ge": 17.2}}, "structure": {"cell": {"a": 4.184, "c": 10.16}, "sites": [["Ca", "2g", 0, 0.5, 0.2487], ["Rh", "1a", 0, 0, 0], ["Rh", "1b", 0.5, 0.5, 0], ["Rh", "2g", 0, 0.5, 0.6321], ["Ga", "1c", 0.5, 0.5, 0.5], ["Ge", "1d", 0, 0, 0.5], ["Ge", "2g", 0, 0.5, 0.8733]], "relaxed_in": "r²SCAN", "starting_structure": "a calculated one from the Alexandria database"}, "ground_state": {"method": "r²SCAN", "program": "our DFT code", "energy_above_hull_meV_per_atom": 38, "magnetic_order": "none"}, "run_times": {"this_property": ["Our DFT code, r²SCAN single point with Bader charges (10 atoms, 486 k-points): 41 s on 4 vCPUs (AMD EPYC)."]}}